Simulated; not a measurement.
{"formula": "Sc2CoCuIn4", "space_group": "Amm2", "property": "magnetic moments under pressure", "method": {"name": "r²SCAN, from cells of slightly less and more volume with the shape and atoms relaxed, at 0 K", "program": "dft", "known_error": "In our tests of r²SCAN on three strongly magnetic metals, the net moment's fall with pressure was within 12% of the measured one in two of them, but three times too small in YFe₂, and in 29 crystals whose d ln m/d ln V was 1 or more, another meta-GGA found no magnetic order in half, and typically differed by a factor of two in the rest."}, "notes": ["The remaining notes are on the crystal's structure and ground state.", "r²SCAN puts the magnetic metals Cr, Fe and Co too low in energy beside many of their compounds, so one that has been made can seem unstable, most of all where that element is among its competing phases."], "caution": "Some of these results are doubtful; see the notes after them.", "structure": {"cell": {"a": 7.207, "b": 4.215, "c": 10.156}, "sites": [["Sc", "2a", 0, 0, 0], ["Sc", "2b", 0.5, 0, 0.1378], ["Co", "2a", 0, 0, 0.2747], ["Cu", "2b", 0.5, 0, 0.8556], ["In", "4c", 0.2007, 0, 0.7058], ["In", "4c", 0.2945, 0, 0.4263]], "relaxed_in": "r²SCAN", "starting_structure": "a calculated one from the Open Quantum Materials Database"}, "values": {"log_moment_slope_with_log_volume": null, "hydrostatic_bulk_modulus_GPa": null}, "ground_state": {"method": "r²SCAN", "program": "dft", "energy_above_hull_meV_per_atom": 72, "magnetic_order": "antiferromagnetic"}, "notes_on_the_results": {"notes": ["Under pressure the cell's shape doesn't follow smoothly, so the numbers that follow may be far off, and don't count as results. With 2% less and more volume (steps of 0.02 in ln V), and the shape and atoms relaxed, in the same magnetic order, the pressure changes by +1.83 and −1.50 GPa, which is a bulk modulus of 83.3 GPa. Each 1% of volume changes a by 0.37%, b by 0.22% and c by 0.42%. The integral of the spin density's size, which is 0.15 μB per atom, changes by −24.84% when squeezed and by +31.86% when stretched, so d ln m/d ln V is 14.18.", "The remaining notes are on the crystal's structure and ground state.", "Only some starts reach its moments, and DFT often gives such a metal moments that the real one lacks, so this one's may not be real."]}, "run_times": {"this_property": ["r²SCAN relaxation in a fixed cell, 11 runs (16 atoms, 280 k-points, spin-polarised): from 3.5 min (4 steps) to 9.4 min (5 steps) on 16 vCPUs (Intel Xeon), summing to 57 min."]}}